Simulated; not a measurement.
{"material": "amorphous Ge₄₈Se₂₇Te₂₅", "family": "infrared chalcogenide glasses", "design": {"base": "Ge", "second": "Se", "second_percent": 27, "third": "Te", "third_percent": 25, "fourth": null, "fourth_percent": 0}, "nominal_atomic_percent": {"Ge": 48.0, "Se": 27.0, "Te": 25.0}, "method": "One cell of this glass, which learned potentials quenched from the melt and DFT then relaxed. One cell's values scatter about the glass's. The melts were cooled under a load, which was chosen to bring six trial glasses near their measured densities. So fast a quench leaves more disorder than a real glass has, and the composition may really crystallise or unmix. VASP then calculated the cells in r²SCAN+rVV10 at one k-point, without spin. A cell counts as relaxed if no force is over 0.15 eV/Å. A learned potential proposes how the ions follow a strain or a field, and directions in which it slides are pinned. That can leave one cell's modulus a fifth too high. The moduli are Voigt's averages, an upper bound. Neighbours are counted within 0.4 Å of the sum of their covalent radii but not across four-membered rings, and their means are over the atoms. The mean bond length averages each kind of bond's median. The formation energy is from the elements' crystals and molecules, whose runs had their own cutoff and k-meshes, with no correction. The electrons' responses are plain r²SCAN's. The spectrum is of independent electrons on a finer mesh, with the empty bands raised by HSE06's shift. Tauc's line is fitted where α is 100,000 to 400,000 per cm. The index is at 1550 nm, from that spectrum alone. The index leaves out the defects' absorption, below the Tauc gap or under 0.25 eV in r²SCAN. A nearly gapless cell's index can be a fifth from the others'.", "check_against_measurements": {"summary": "Against measurements on chalcogenide films and glasses, this method's mean error, and its root-mean-square error in a change, were: density 3% low and 4% (32 cases, and 1 with no value); Young's modulus 14% low and 20% (32 cases); index 7% high and 11% (18 cases); dielectric constant κ 4% high and 24% (8 cases, and 2 with no value); Tauc gap 22% low and 29% (27 cases). Over amorphous materials of all sorts, they were 1% high and 2% for 50 bond lengths, and 1% high and 13% for 53 coordination numbers. Between like materials the Tauc gap did no better than predicting no change. There were too few cases to judge dielectric constant κ. No formation energy or thermal conductivity was compared.", "properties": {"density": {"bar": "met", "least_change_taken_as_resolved": "10%"}, "Young's modulus": {"bar": "missed, with an error in a change of 20%, against a bar of 13% and 44% for predicting no change", "least_change_taken_as_resolved": "22%"}, "refractive index": {"bar": "missed, with an error in a change of 11%, against a bar of 3.5% and 22% for predicting no change", "least_change_taken_as_resolved": "13%"}, "mean bond length": {"bar": "missed, with an error in a change of 2.7% among films, against a bar of 2% and 22% for predicting no change", "least_change_taken_as_resolved": "4%"}, "mean coordination number": {"bar": "missed, with an error in a change of 13% (15% among films), against a bar of 10% and 69% for predicting no change", "least_change_taken_as_resolved": "17%"}}, "failed": {"Tauc gap, between like materials": "an error in a change of 29%, against a bar of 9% and 24% for predicting no change"}}, "atoms_in_the_cell": {"Ge": 48, "Se": 27, "Te": 25}, "density_g_per_cm3": 5.225, "youngs_modulus_gpa": 27.542, "mean_coordination": 2.94, "mean_bond_length_angstrom": 2.648, "formation_energy_ev_per_atom": -0.027, "bulk_modulus_gpa": 23.342, "shear_modulus_gpa": 10.566, "failures": [], "structure_from_the_learned_potential": {"cubic_cell_side_angstrom": 14.055, "positions_angstrom": {"Ge": [[1.604, 11.31, 12.919], [5.259, 4.085, 0.718], [11.825, 11.513, 5.775], [12.384, 0.076, 12.9], [4.422, 12.549, 9.92], [10.676, 1.997, 9.399], [7.905, 13.189, 9.051], [11.247, 5.8, 4.459], [4.849, 10.207, 3.375], [4.533, 3.339, 7.493], [2.726, 8.365, 0.307], [0.559, 11.949, 1.878], [7.114, 9.819, 9.298], [9.94, 7.633, 8.057], [12.468, 12.571, 2.893], [8.684, 3.945, 2.014], [6.611, 10.002, 0.976], [1.149, 10.592, 10.413], [7.653, 11.527, 5.103], [1.641, 14.045, 11.143], [6.554, 8.052, 11.134], [2.368, 1.836, 1.553], [1.777, 5.363, 5.863], [14.03, 6.508, 11.813], [2.448, 10.776, 6.85], [13.381, 4.557, 1.29], [12.169, 4.526, 6.685], [6.336, 10.882, 7.085], [8.331, 0.775, 3.99], [11.68, 12.562, 9.914], [13.685, 4.153, 10.646], [7.857, 1.791, 12.45], [10.764, 5.776, 9.725], [4.112, 0.11, 2.536], [0.86, 8.718, 3.757], [6.408, 5.437, 8.584], [6.784, 4.636, 12.299], [11.494, 6.129, 0.454], [8.333, 7.308, 1.12], [4.111, 2.804, 12.899], [5.304, 3.216, 4.12], [9.979, 11.964, 0.132], [3.507, 5.98, 11.079], [1.443, 2.915, 5.03], [0.901, 2.742, 8.913], [4.932, 12.992, 0.412], [8.721, 4.912, 5.31], [13.472, 8.543, 7.959]], "Se": [[4.836, 3.755, 10.817], [0.436, 1.989, 3.017], [1.072, 13.383, 0.076], [7.206, 12.359, 0.919], [2.371, 4.556, 8.255], [7.326, 5.424, 3.282], [6.274, 13.316, 4.273], [10.627, 7.563, 2.147], [4.752, 7.141, 9.273], [13.105, 13.48, 4.942], [11.498, 3.411, 11.374], [1.359, 8.076, 10.6], [3.306, 3.992, 2.203], [11.54, 10.524, 3.516], [5.587, 13.122, 7.725], [4.03, 10.974, 13.453], [9.241, 5.077, 13.978], [6.646, 11.697, 10.809], [2.552, 1.026, 9.14], [13.344, 0.42, 10.432], [11.086, 13.869, 1.514], [13.158, 5.681, 8.646], [1.417, 8.474, 6.428], [10.112, 3.993, 7.897], [3.352, 10.326, 9.235], [4.612, 9.655, 5.955], [7.972, 6.038, 10.553]], "Te": [[7.885, 1.877, 9.692], [7.4, 2.546, 5.916], [10.871, 3.216, 3.114], [7.043, 1.966, 1.571], [13.588, 11.346, 8.277], [7.785, 9.41, 3.542], [2.535, 12.184, 3.542], [5.172, 6.772, 13.26], [11.683, 7.579, 12.283], [4.505, 5.408, 5.629], [1.351, 5.93, 13.957], [7.636, 7.105, 6.793], [9.538, 13.022, 6.017], [12.258, 11.426, 12.335], [1.513, 2.416, 12.77], [9.582, 13.719, 12.166], [5.35, 0.53, 12.331], [8.523, 9.146, 13.162], [0.275, 9.595, 0.756], [11.46, 8.285, 6.041], [3.542, 1.446, 5.578], [3.407, 7.892, 2.91], [13.877, 6.093, 3.491], [13.499, 2.128, 6.751], [9.712, 10.008, 9.18]]}}, "structure_relaxed_by_dft": {"cubic_cell_side_angstrom": 14.094, "positions_angstrom": {"Ge": [[1.766, 11.201, 12.897], [5.361, 4.103, 0.738], [11.956, 12.164, 5.664], [12.3, 0.144, 12.712], [4.364, 12.615, 9.914], [10.676, 2.037, 9.404], [7.847, 13.243, 9.14], [11.274, 5.921, 4.564], [4.85, 10.266, 3.469], [4.561, 3.238, 7.519], [2.795, 8.221, 0.376], [0.637, 11.962, 1.779], [7.097, 9.843, 9.315], [9.914, 7.63, 8.045], [12.558, 12.677, 2.675], [8.813, 3.913, 2.048], [6.732, 9.808, 0.976], [0.985, 10.437, 10.493], [7.709, 11.6, 5.1], [1.518, 14.045, 11.093], [6.356, 8.102, 11.155], [2.438, 1.815, 1.543], [1.819, 5.42, 5.942], [0.002, 6.491, 12.023], [2.573, 10.887, 6.92], [13.311, 4.617, 1.496], [12.167, 4.639, 6.768], [6.41, 10.945, 7.092], [8.429, 0.826, 4.059], [11.555, 12.649, 9.665], [13.701, 4.268, 10.626], [7.861, 1.78, 12.599], [10.754, 5.885, 9.792], [4.181, 0.028, 2.609], [0.959, 8.905, 3.861], [6.43, 5.443, 8.569], [6.857, 4.603, 12.228], [11.529, 6.272, 0.567], [8.273, 7.199, 0.996], [4.175, 2.753, 12.926], [5.221, 3.013, 4.15], [10.021, 11.872, 14.036], [3.446, 5.747, 11.001], [1.406, 2.998, 5.04], [0.891, 2.779, 8.978], [4.975, 12.888, 0.478], [8.738, 4.865, 5.295], [13.41, 8.883, 7.965]], "Se": [[4.948, 3.605, 10.779], [0.467, 2.106, 2.949], [1.235, 13.295, 14.012], [7.253, 12.209, 0.902], [2.428, 4.543, 8.312], [7.351, 5.38, 3.253], [6.317, 13.405, 4.243], [10.478, 7.713, 2.147], [4.68, 7.075, 9.29], [13.072, 13.963, 4.593], [11.588, 3.399, 11.434], [1.568, 7.988, 10.979], [3.357, 3.994, 2.177], [11.809, 10.675, 3.799], [5.56, 13.164, 7.736], [4.129, 10.83, 13.497], [9.394, 5.02, 14.026], [6.575, 11.737, 10.851], [2.516, 1.023, 9.148], [13.267, 0.42, 10.255], [11.017, 13.818, 1.346], [13.218, 5.83, 8.665], [1.394, 8.626, 6.499], [10.114, 4.078, 7.987], [3.322, 10.36, 9.354], [4.646, 9.658, 6.02], [7.925, 6.175, 10.567]], "Te": [[7.877, 1.93, 9.782], [7.411, 2.49, 6.006], [10.917, 3.22, 3.329], [7.397, 1.791, 1.619], [13.436, 11.676, 7.788], [7.833, 9.453, 3.637], [2.48, 12.23, 3.624], [5.07, 6.509, 13.328], [11.764, 7.642, 12.378], [4.55, 5.296, 5.631], [1.341, 5.783, 0.062], [7.61, 7.133, 6.754], [9.568, 12.924, 6.429], [12.237, 11.503, 12.1], [1.57, 2.389, 12.671], [9.553, 13.749, 12.116], [5.396, 0.434, 12.448], [8.563, 9.083, 13.092], [0.329, 9.632, 0.614], [11.492, 8.397, 6.078], [3.415, 1.418, 5.652], [3.421, 7.909, 3.036], [13.876, 6.263, 3.597], [13.492, 2.231, 6.837], [9.736, 9.909, 9.398]]}}, "run_times": ["melt and quench on a learned NEP in LAMMPS, and an anneal on PET-MAD-S 1.6, 6 runs (100 atoms): 1,049 to 1,143 s each on 4 vCPUs (AMD EPYC).", "r²SCAN+rVV10 relaxation in VASP, 6 runs (100 atoms): 428 to 808 s each on 16 vCPUs (AMD EPYC, Intel Xeon).", "r²SCAN response to a field in VASP, 4 runs (100 atoms): 1,419 to 2,614 s each on 16 vCPUs (AMD EPYC, Intel Xeon).", "r²SCAN+rVV10 force constants in VASP, 4 runs (100 atoms): 515 to 632 s each on 16 vCPUs (AMD EPYC, Intel Xeon).", "r²SCAN+rVV10 elastic constants in VASP, 6 runs (100 atoms): 758 to 1,431 s each on 16 vCPUs (AMD EPYC, Intel Xeon).", "HSE06 levels in VASP, 4 runs (100 atoms): 149 to 218 s each on 16 vCPUs (AMD EPYC, Intel Xeon).", "r²SCAN optical spectrum in VASP, 4 runs (100 atoms): 401 to 683 s each on 16 vCPUs (AMD EPYC, Intel Xeon)."]}